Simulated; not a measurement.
{"formula": "BaSr2(AsO4)2", "space_group": "R-3m", "property": "point defect", "of": {"defect": "O vacancy", "site": ["O", "18h", 0.1629, 0.8371, 0.5625]}, "method": {"name": "HSE06 supercell at one k-point, with the atoms held where r²SCAN left them after a search in PBEsol, and corrected for its size", "program": "VASP 6.6.1, with our DFT code for the band gap and the permittivities, and pydefect 0.10.1 for the correction", "known_error": "Seven anion vacancies' levels were 0.5 eV from measured ones on average."}, "notes": ["The remaining notes are on the crystal's structure and ground state.", "The gap in r²SCAN is typically 20 to 30% too narrow, by our tests."], "caution": "Some of these results are doubtful; see the notes after them.", "structure": {"cell": {"a": 5.638, "c": 20.449}, "sites": [["Ba", "3a", 0, 0, 0], ["Sr", "6c", 0, 0, 0.2048], ["As", "6c", 0, 0, 0.4092], ["O", "6c", 0, 0, 0.3265], ["O", "18h", 0.1629, 0.8371, 0.5625]], "relaxed_in": "r²SCAN", "starting_structure": "a calculated one, made by putting other elements into a structure from the Materials Project or the Crystallography Open Database and relaxing it with the learned potential PET-OMat"}, "values": {"host_band_gap_eV": 6.1, "stable_charges": [2, 0], "further_charges_may_be_stable": true, "transition_levels": [{"charges": "+2/0", "above_valence_band_eV": 2.56, "below_conduction_band_eV": 3.54}]}, "ground_state": {"method": "r²SCAN", "program": "our DFT code", "energy_above_hull_meV_per_atom": 10, "magnetic_order": "none"}, "notes_on_the_results": {"notes": ["The perfect crystal gains by a distortion that a defect or a carrier set off in another calculation, so it is probably unstable at 0 K, and these numbers are for the undistorted form.", "Charges from +2 to 0 were calculated, in a supercell of 78 atoms whose images lie 11.0 Å apart. There, at one mean-value k-point, away from Γ, VASP relaxed six defect structures with PBEsol, and then, with r²SCAN, the best at each charge that the defect held. A relaxation stops, often at its first step in the second functional, once it is predicted to gain under 4 meV more in the first or 8 meV in the second, and that gain is counted. One that runs out of steps may have up to 50 meV left. The size correction (after Kumagai and Oba) uses a static permittivity of 9 to 21 by axis. Of two sites it is on the one that is lowest at a charge of +2, by 0.73 eV in PBEsol. Its other charges were started only there, and on another site its levels may differ.", "VASP then ran HSE06 on three of the defect's structures and on the perfect cell, with the atoms held. Those are the states that were stable in r²SCAN or might become so, and the hybrid hasn't tested any other charge. The valence-band top is the perfect cell's highest level, moved by r²SCAN's step from its k-point to the true top, and the gap of 6.1 eV is HSE06's by our DFT code.", "As the Fermi level rises through the gap, the defect's charge goes from +2 to 0. (+2/0) lies 2.56 eV above the valence-band top and 3.54 eV below the conduction-band bottom. It takes more than one electron at once (negative U), and there the charge +1 lies 0.47 eV higher. No negative state was found to be stable in the gap.", "Counting from the valence-band top, the study from r²SCAN's energies, in the same gap, has (+2/0) at 2.42 eV.", "At a charge of +2, its nearest As (at first 1.69 Å away) moves about 0.85 Å outwards. At a charge of 0, its nearest As (at first 1.69 Å away) moves about 0.15 Å inwards.", "No run was made at a negative charge, since the search stops where PBEsol shows no level of the defect's own for more electrons, so such a state isn't ruled out.", "HSE06 often makes so wide a gap too narrow, by a few tenths of an eV or, in the widest, by over 2 eV, so levels may lie further from one edge or both than is given, and one just inside the true gap may be missed."]}, "run_times": {"this_property": ["Our DFT code, r²SCAN single point (13 atoms, 4×4×4 k-mesh): 7 s on 4 vCPUs (Intel Xeon).", "Our DFT code, HSE06 single point with band energies (13 atoms, 36 k-points, bands at 3 k-points): 36 s on 16 vCPUs (AMD EPYC).", "Our DFT code, r²SCAN single point with band energies (13 atoms, 108 k-points, bands at 4 k-points): 9 s on 4 vCPUs (Intel Xeon).", "Our DFT code, r²SCAN DFPT Γ-point phonons, permittivity and Born charges with their ground state (13 atoms, 4×4×4 k-mesh, further k-points of its own for the field's response): 21 s on 16 vCPUs (AMD EPYC).", "pydefect, finite-size charge corrections, 9 runs: 2 to 5 s each on 4 vCPUs, summing to 24 s.", "Its runs, timed or not, include those on the perfect crystal, and the semilocal search for the defect's structures."]}}